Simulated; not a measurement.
{"material": "GaN with Sc on 33.3% of the cation sites, with the dopants confined to every second basal plane, stress-free", "series": ["GaN with 16 Sc on cation sites, in a cell of 48 formula units, stress-free: the dopants' arrangement changes", "GaN with n Sc on cation sites, in a cell of 48 formula units, with the dopants confined to every second basal plane, stress-free: the number n changes"], "method": "Plane-wave PAW DFT in our DFT code, with static nuclei, in a neutral periodic cell of 48 formula units, Ga32Sc16N48. Structures were searched with the learned potential PET-MAD, which also proposed the steps, and relaxed on r²SCAN+rVV10's forces at the k-point (¼, ¼, ¼). Values in r²SCAN, PBEsol and LDA are each relaxed again in that functional, on its own lattice, and HSE06's are single points on the r²SCAN+rVV10 structures. Energies, gaps and charges are taken on four k-points that include Γ, after a search for lower electronic states, which also tries spin in the main method, and in the others if the gap is narrow. A gap is between the last filled and the first empty level there, a defect's included. The smooth cutoff is centred at 570 eV, or 510 eV in HSE06. The cell's size and c/a are free, and it keeps its hexagonal or cubic shape. Coordinations are Hoppe's effective ones, with their weighted bond lengths. The layered structure is the wurtzite's own cell, relaxed with each column's mean buckling held at zero, so it needn't be a minimum. Rock salt and zinc blende have a quasi-random arrangement of their own. Two cells' levels are lined up by the mean electrostatic potential at their N atoms. There is no vibrational, surface or interface energy.", "known_errors": ["The checks against measurements give mean differences, for r²SCAN+rVV10 unless another method is named. Our marks were set beforehand. A value's is in brackets, and changes between compositions or stresses have to be within 50% of their size, with 80% going the right way.", "The lattice constant a, against AlScN and GaScN films: 0.8% off on 13 values (mark 1%); the changes are 31% off; 9 of 9 go the right way. This met our marks.", "The ratio c/a, against AlScN, AlBN, GaScN and ZnMgO films: 0.9% off on 20 values (mark 1.5%); the changes are 33% off; 12 of 12 go the right way. This met our marks.", "The HSE06 gap, against AlScN, AlBN, AlYN and ZnMgO films: 12% off on 13 values (mark 10%); the changes are 39% off; 7 of 8 go the right way. This missed our marks.", "The dopant's share past which rock salt is lower than wurtzite, against where it first appears in films: 33% off on 4 values (mark 25%). This missed our marks. It's 49% against 35 to 40% in AlScN, 37% against 58% in ZnMgO, and 19% against 30% in AlCrN.", "Other dopants weren't checked, nor the effects of vacancies or strain.", "VASP's r²SCAN+rVV10 differs by 1% on 7 energies (of 339 meV per formula unit on average).", "In undoped crystals, on 33 energies (of 350 meV per formula unit on average), the differences from the RPA are 3% for r²SCAN+rVV10, 5% for r²SCAN, 9% for PBEsol, 6% for LDA and 4% for HSE06.", "A doped cell's stress-free phases are searched twice, the second time harder. So a lower form may remain.", "Another quasi-random arrangement of the dopants changed 36 energies between phases by 5% on average, and 27 meV per formula unit at most."], "energy_over_the_wurtzite_phase_meV_per_formula_unit": {"layered hexagonal (held flat)": {"r²SCAN+rVV10": 215.0, "r²SCAN": 228.0, "PBEsol": 197.9, "LDA": 197.8, "HSE06": 223.0, "methods_agree_on_the_sign": "yes"}, "rock salt": {"r²SCAN+rVV10": 323.9, "r²SCAN": 381.4, "PBEsol": 305.8, "LDA": 294.3, "HSE06": 388.7, "methods_agree_on_the_sign": "yes"}, "zinc blende": {"r²SCAN+rVV10": 29.0, "r²SCAN": 29.5, "PBEsol": 28.0, "LDA": 26.7, "HSE06": 35.7, "methods_agree_on_the_sign": "yes"}}, "lowest_of_these": {"r²SCAN+rVV10": "wurtzite", "r²SCAN": "wurtzite", "PBEsol": "wurtzite", "LDA": "wurtzite", "HSE06": "wurtzite"}, "changes": {"from": "GaN with Sc on 33.3% of the cation sites, stress-free", "the wurtzite phase's own energy, in meV per formula unit": {"r²SCAN+rVV10": 28.8, "r²SCAN": 27.8, "PBEsol": 24.8, "LDA": 26.7, "HSE06": 26.7, "methods_agree_on_the_sign": "yes"}, "the layered hexagonal (held flat) phase's energy over the wurtzite phase's, in meV per formula unit": {"r²SCAN+rVV10": 15.3, "r²SCAN": 16.6, "PBEsol": 16.4, "LDA": 17.0, "HSE06": 14.0, "methods_agree_on_the_sign": "yes"}, "the rock salt phase's energy over the wurtzite phase's, in meV per formula unit": {"r²SCAN+rVV10": -28.9, "r²SCAN": -27.8, "PBEsol": -24.7, "LDA": -26.7, "HSE06": -26.7, "methods_agree_on_the_sign": "yes"}, "the zinc blende phase's energy over the wurtzite phase's, in meV per formula unit": {"r²SCAN+rVV10": -28.9, "r²SCAN": -27.8, "PBEsol": -24.8, "LDA": -26.7, "HSE06": -26.7, "methods_agree_on_the_sign": "yes"}, "the wurtzite phase's gap, in eV": {"r²SCAN+rVV10": -0.22, "r²SCAN": -0.23, "PBEsol": -0.21, "LDA": -0.2, "HSE06": -0.2, "methods_agree_on_the_sign": "yes"}, "the wurtzite phase's last filled and first empty levels, in eV": {"HSE06": [-0.16, -0.35]}}, "phases": {"wurtzite": {"search": "PET-MAD relaxed 51 starts, of which 51 kept this phase, and r²SCAN+rVV10 refined 2.", "r²SCAN+rVV10": {"a_A": 3.294, "c_A": 5.229, "c_over_a": 1.587, "mean_u": 0.3838, "least_and_most_buckling_of_a_column_A": [0.48, 0.68], "volume_per_cation_site_A3": 24.57, "by_element": {"Sc": {"coordination": 4.0, "bond_A": 2.058, "bader_charge_e": 1.88}, "Ga": {"coordination": 4.0, "bond_A": 1.968, "bader_charge_e": 1.64}, "N": {"coordination": 3.9, "bond_A": 1.993, "bader_charge_e": -1.72}}}, "r²SCAN": {"a_A": 3.3, "c_A": 5.244}, "PBEsol": {"a_A": 3.294, "c_A": 5.231}, "LDA": {"a_A": 3.263, "c_A": 5.184}, "gap_eV": {"r²SCAN+rVV10": 2.71, "r²SCAN": 2.71, "PBEsol": 2.28, "LDA": 2.48, "HSE06": 3.54}}, "layered hexagonal (held flat)": {"r²SCAN+rVV10": {"a_A": 3.465, "c_A": 4.506, "c_over_a": 1.301, "mean_u": 0.5, "least_and_most_buckling_of_a_column_A": [0.0, 0.0], "volume_per_cation_site_A3": 23.42, "by_element": {"Sc": {"coordination": 4.6, "bond_A": 2.095, "bader_charge_e": 1.91}, "Ga": {"coordination": 4.3, "bond_A": 2.032, "bader_charge_e": 1.66}, "N": {"coordination": 4.4, "bond_A": 2.051, "bader_charge_e": -1.74}}}, "r²SCAN": {"a_A": 3.47, "c_A": 4.523}, "PBEsol": {"a_A": 3.466, "c_A": 4.505}, "LDA": {"a_A": 3.435, "c_A": 4.461}, "gap_eV": {"r²SCAN+rVV10": 1.26, "r²SCAN": 1.24, "PBEsol": 0.83, "LDA": 1.03, "HSE06": 2.05}, "last_filled_and_first_empty_levels'_shifts_from_the_wurtzite_phase_eV": {"HSE06": [0.96, -0.54]}}, "rock salt": {"search": "PET-MAD relaxed 51 starts, of which 51 kept this phase, and r²SCAN+rVV10 refined 2.", "r²SCAN+rVV10": {"a_A": 4.315, "volume_per_cation_site_A3": 20.09, "by_element": {"Ga": {"coordination": 5.9, "bond_A": 2.133, "bader_charge_e": 1.7}, "Sc": {"coordination": 5.9, "bond_A": 2.194, "bader_charge_e": 1.92}, "N": {"coordination": 5.9, "bond_A": 2.152, "bader_charge_e": -1.78}}}, "r²SCAN": {"a_A": 4.324}, "PBEsol": {"a_A": 4.315}, "LDA": {"a_A": 4.277}, "gap_eV": {"r²SCAN+rVV10": 2.26, "r²SCAN": 2.27, "PBEsol": 1.82, "LDA": 1.78, "HSE06": 3.05}, "last_filled_and_first_empty_levels'_shifts_from_the_wurtzite_phase_eV": {"HSE06": [0.77, 0.28]}}, "zinc blende": {"search": "PET-MAD relaxed 51 starts, of which 51 kept this phase, and r²SCAN+rVV10 refined 2.", "r²SCAN+rVV10": {"a_A": 4.614, "volume_per_cation_site_A3": 24.56, "by_element": {"Ga": {"coordination": 4.0, "bond_A": 1.962, "bader_charge_e": 1.62}, "Sc": {"coordination": 4.0, "bond_A": 2.074, "bader_charge_e": 1.88}, "N": {"coordination": 3.9, "bond_A": 1.992, "bader_charge_e": -1.71}}}, "r²SCAN": {"a_A": 4.624}, "PBEsol": {"a_A": 4.614}, "LDA": {"a_A": 4.572}, "gap_eV": {"r²SCAN+rVV10": 2.97, "r²SCAN": 2.97, "PBEsol": 2.52, "LDA": 2.71, "HSE06": 3.79}, "last_filled_and_first_empty_levels'_shifts_from_the_wurtzite_phase_eV": {"HSE06": [-0.02, 0.23]}}}, "r²SCAN+rVV10_structure_of_the_wurtzite_phase": {"cell_A": [[9.882, 0.0, 0.0], [0.0, 11.411, 0.0], [0.0, 0.0, 10.457]], "fractional_positions": {"Sc": "0.9973 0.0068 0.9980; 0.9955 0.0040 0.4976; 0.9970 0.4933 0.9974; 0.1649 0.7502 0.9994; 0.9958 0.4957 0.4961; 0.1644 0.7508 0.4963; 0.3322 0.0047 0.9979; 0.5041 0.2513 0.9948; 0.3355 0.0073 0.4982; 0.3346 0.4968 0.9976; 0.5023 0.7485 0.9972; 0.3351 0.4926 0.4970; 0.5057 0.7531 0.4970; 0.6702 0.0029 0.9980; 0.8337 0.7471 0.9961; 0.6692 0.4956 0.4956", "Ga": "0.1641 0.2506 0.9996; 0.9994 0.1702 0.2513; 0.1660 0.4140 0.2517; 0.1652 0.2512 0.4993; 0.9996 0.1713 0.7507; 0.1660 0.4136 0.7516; 0.9962 0.6673 0.2554; 0.1661 0.9186 0.2536; 0.9994 0.6649 0.7493; 0.1658 0.9181 0.7524; 0.3334 0.1708 0.2532; 0.5017 0.4127 0.2513; 0.5028 0.2477 0.5006; 0.3307 0.1700 0.7494; 0.5029 0.4169 0.7511; 0.3343 0.6658 0.2541; 0.5026 0.9197 0.2546; 0.3333 0.6662 0.7517; 0.5008 0.9179 0.7507; 0.8329 0.2514 0.9989; 0.6677 0.1662 0.2553; 0.8322 0.4125 0.2486; 0.6679 0.0019 0.5018; 0.8332 0.2479 0.4993; 0.6700 0.1678 0.7462; 0.8301 0.4139 0.7532; 0.6678 0.4967 0.0007; 0.6696 0.6668 0.2519; 0.8304 0.9155 0.2569; 0.8303 0.7515 0.5020; 0.6673 0.6628 0.7519; 0.8329 0.9167 0.7478", "N": "0.9975 0.0011 0.2023; 0.1663 0.2494 0.1886; 0.9999 0.1763 0.4373; 0.1646 0.4088 0.4365; 0.9998 0.0030 0.6995; 0.1656 0.2501 0.6872; 0.9984 0.1799 0.9369; 0.1667 0.4077 0.9366; 0.9993 0.4999 0.2007; 0.1659 0.7498 0.2039; 0.9884 0.6697 0.4412; 0.1664 0.9211 0.4390; 0.9983 0.4972 0.6993; 0.1663 0.7507 0.6992; 0.0004 0.6616 0.9344; 0.1641 0.9197 0.9383; 0.3338 0.0023 0.2019; 0.5022 0.2476 0.1955; 0.3329 0.1794 0.4395; 0.5039 0.4050 0.4361; 0.3332 0.0016 0.7004; 0.5007 0.2497 0.6912; 0.3252 0.1753 0.9348; 0.5092 0.4200 0.9363; 0.3342 0.4983 0.2010; 0.5010 0.7512 0.2016; 0.3360 0.6641 0.4400; 0.5084 0.9253 0.4401; 0.3334 0.4985 0.7001; 0.5014 0.7497 0.7003; 0.3327 0.6659 0.9376; 0.5015 0.9194 0.9361; 0.6683 0.0012 0.1988; 0.8322 0.2481 0.1881; 0.6688 0.1650 0.4437; 0.8317 0.4036 0.4327; 0.6670 0.0008 0.6908; 0.8341 0.2505 0.6871; 0.6775 0.1708 0.9311; 0.8227 0.4105 0.9393; 0.6668 0.4993 0.1917; 0.8336 0.7514 0.1965; 0.6759 0.6672 0.4370; 0.8236 0.9133 0.4436; 0.6677 0.4986 0.6948; 0.8324 0.7493 0.6921; 0.6682 0.6549 0.9373; 0.8340 0.9157 0.9324"}}, "run_times": ["one phase's search with PET-MAD, and its r²SCAN+rVV10 relaxations in our DFT code, 4 runs (96 atoms): 126 to 202 s each on 8 vCPUs (AMD EPYC).", "one phase's search with PET-MAD, and its r²SCAN+rVV10 relaxations in our DFT code, 2 runs (96 atoms): 137 to 154 s each on 4 vCPUs (AMD EPYC).", "one route's r²SCAN+rVV10 relaxations and elastic bands in our DFT code, with starts and steps from PET-MAD (96 atoms): 1,029 s on 8 vCPUs (Intel Xeon).", "r²SCAN+rVV10 single points in our DFT code, with a search for lower electronic states and Bader charges (96 atoms): 1,548 s on 8 vCPUs (Intel Xeon).", "the phases, bands and saddle relaxed again in r²SCAN, in our DFT code, with steps from PET-MAD (96 atoms): 1,513 s on 8 vCPUs (Intel Xeon).", "r²SCAN single points in our DFT code, with a search for lower electronic states (96 atoms): 490 s on 8 vCPUs (Intel Xeon).", "the phases, bands and saddle relaxed again in PBEsol, in our DFT code, with steps from PET-MAD (96 atoms): 554 s on 8 vCPUs (Intel Xeon).", "PBEsol single points in our DFT code, with a search for lower electronic states (96 atoms): 106 s on 8 vCPUs (AMD EPYC).", "the phases, bands and saddle relaxed again in LDA, in our DFT code, with steps from PET-MAD (96 atoms): 523 s on 8 vCPUs (Intel Xeon).", "LDA single points in our DFT code, with a search for lower electronic states (96 atoms): 146 s on 8 vCPUs (Intel Xeon).", "HSE06 single points in our DFT code, with a search for lower electronic states (96 atoms): 3,345 s on 16 vCPUs (AMD EPYC)."]}